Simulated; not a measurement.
{"formula": "CaCuZn2", "space_group": "R3m", "property": "relaxed structure and formation energy", "method": {"name": "r²SCAN", "program": "dft", "known_error": "On alloys and other crystals with few anions or none in our tests, it missed measured formation enthalpies by 0.05 eV per atom and volumes by 1.5% on average. Its competing phases and elements may have used any of our builds. Put on one zero, their energies agreed within 0.13 meV per atom in nine of ten, but about one magnetic run in fifty ended in another state."}, "notes": ["A learned potential took the relaxation's first steps, and DFT finished it. No distortion of lower symmetry was looked for, except any that an order of spins or orbitals brings, so the crystal may be unstable against one.", "The hull is built from a list of measured and predicted phases of these elements, in the same method. Most of those were relaxed by a learned potential and then loosely by DFT, which in a few left the potential's cell as it was.", "In our tests the cohesive energies of 22 transition metals missed by 0.4 eV per atom on average, and a compound carries its elements' errors in proportion.", "The states at the Fermi level are averaged over about 0.1 eV.", "A label such as Zn1 counts that element's sites, in the structure's order.", "The formation energy is relative to fcc Ca, fcc Cu and hcp Zn."], "structure": {"cell": {"a": 4.243, "c": 15.136}, "sites": [["Ca", "3a", 0, 0, 0], ["Cu", "3a", 0, 0, 0.1919], ["Zn", "3a", 0, 0, 0.5136], ["Zn", "3a", 0, 0, 0.8056]], "relaxed_in": "r²SCAN", "before_relaxation": {"source": "a calculated one from the Alexandria database", "space_group": "R3m", "cell": {"a": 4.309, "c": 15.084}, "sites": [["Ca", "3a", 0, 0, 0], ["Cu", "3a", 0, 0, 0.195], ["Zn", "3a", 0, 0, 0.5161], ["Zn", "3a", 0, 0, 0.8026]]}}, "values": {"formation_energy_eV_per_atom": -0.218, "energy_above_hull_meV_per_atom": 40, "cohesive_energy_eV_per_atom": 2.45, "band_gap_eV": 0.0, "states_at_fermi_level_per_eV_per_atom": 0.43, "unenhanced_sommerfeld_coefficient_mJ_per_K2_per_mol_of_atoms": 1.0, "density_g_per_cm3": 4.95, "volume_Å3_per_atom": 19.66, "magnetic_order": "none", "dimensions_of_bonding": 3, "is_polar": true, "nearest_neighbours_Å": {"Cu–Zn": 2.46, "Zn–Zn": 2.53, "Ca–Cu": 2.9}, "neighbours": {"Ca": "4 Cu (1 at 2.90 and 3 at 3.25 Å) and 10 Zn at 2.94 to 3.67 Å", "Cu": "6 Zn (3 at 2.46 and 3 at 2.58 Å) and 4 Ca (1 at 2.90 and 3 at 3.25 Å)", "Zn1": "3 Cu at 2.46 Å, 3 Zn at 2.53 Å and 6 Ca (3 at 3.37 and 3 at 3.67 Å) [distorted icosahedron]", "Zn2": "3 Zn at 2.53 Å, 3 Cu at 2.58 Å and 4 Ca (1 at 2.94 and 3 at 3.23 Å)"}, "lowest_mixture_of_other_formulas": [{"formula": "CaZn2", "space_group": "Imma", "share_of_atoms": 0.5, "formation_energy_eV_per_atom": -0.318, "structure_is_from": "the Materials Project"}, {"formula": "Ca2Cu5Zn5", "space_group": "Pmmm", "share_of_atoms": 0.25, "formation_energy_eV_per_atom": -0.22, "structure_is_from": "Alexandria"}, {"formula": "Ca2Cu7Zn3", "space_group": "P2/m", "share_of_atoms": 0.25, "formation_energy_eV_per_atom": -0.181, "structure_is_by_analogy": true}], "energy_above_that_mixture_meV_per_atom": 40}, "notes_on_the_results": {"notes": ["Another structure of this formula, one from Alexandria in space group Cmcm, lies 16 meV per atom below the crystal. That structure has a formation energy of −0.234 eV per atom and 18.2 Å³ per atom, and is listed with 8 atoms in its primitive cell. On its own mesh of k-points, that structure's gap is zero in r²SCAN.", "No lower state came from starting with parallel spins."]}, "run_times": {"relaxation_and_ground_state": ["The learned potential PET-MAD, first guess at the structure, which DFT may not use (4 atoms): 13 s on 4 vCPUs (AMD EPYC).", "r²SCAN single point, 4 runs (4 atoms): from 6 s (500 k-points, light settings) to 25 s (500 k-points, spin-polarised, light settings) on 4 vCPUs, summing to 47 s.", "r²SCAN relaxation (4 atoms, 675 k-points, 6 steps): 24 s on 4 vCPUs (Intel Xeon).", "r²SCAN relaxation (4 atoms, 3,125 k-points, 5 steps): 33 s on 16 vCPUs (Intel Xeon).", "r²SCAN single point with band energies (4 atoms, 675 k-points, bands at 317 k-points): 18 s on 4 vCPUs (Intel Xeon).", "Together these used 16 vCPU-minutes."]}}